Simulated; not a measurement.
{"formula": "AgCrS2", "space_group": "R3m", "property": "band gap and magnetic moments under pressure", "method": {"name": "r²SCAN, from cells of slightly less and more volume with the shape and atoms relaxed, at 0 K", "program": "dft", "known_error": "In our tests of r²SCAN on nine mostly stiff crystals without moments, the gap's dE/d ln V was on average 1.0 eV from the measured one and its dE/dP 7 meV per GPa, though a soft crystal's error per GPa can be many times that, and those tests say nothing of a magnet's slopes."}, "notes": ["The remaining notes are on the crystal's structure and ground state.", "A real form can lie above another if it is made at high pressure or temperature. DFT can also misrank two forms, as r²SCAN puts rutile above anatase, and hcp Co above bcc.", "r²SCAN can choose the wrong magnetic order, or give one to a crystal that really has none."], "caution": "Some of these results are doubtful; see the notes after them.", "structure": {"cell": {"a": 3.529, "c": 20.387}, "sites": [["Ag", "3a", 0, 0, 0], ["Cr", "3a", 0, 0, 0.1537], ["S", "3a", 0, 0, 0.4206], ["S", "3a", 0, 0, 0.8816]], "relaxed_in": "r²SCAN", "starting_structure": "a measured one from the Crystallography Open Database"}, "values": {"gap_slope_with_pressure_meV_per_GPa": 2.0, "gap_slope_with_log_volume_eV": -0.16, "least_direct_gap_slope_with_log_volume_eV": -0.18, "log_moment_slope_with_log_volume": 0.45, "hydrostatic_bulk_modulus_GPa": 83.1}, "ground_state": {"method": "r²SCAN", "program": "dft", "energy_above_hull_meV_per_atom": 13, "band_gap_eV": 1.44, "magnetic_order": "antiferromagnetic"}, "notes_on_the_results": {"notes": ["With 2% less and more volume (steps of 0.02 in ln V), and the shape and atoms relaxed, in the same magnetic order, the pressure changes by +1.73 and −1.59 GPa, which is a bulk modulus of 83.1 GPa. Each 1% of volume changes a by 0.40% and c by 0.20%.", "The r²SCAN gap changes by +1 meV when squeezed and by −5 meV when stretched, so dE/d ln V is −0.16 eV and dE/dP is 2.0 meV per GPa. The two sides differ, so that slope is rough.", "The least direct gap changes by +2 meV when squeezed and by −5 meV when stretched, so its dE/d ln V is −0.18 eV and its dE/dP is 2.2 meV per GPa. The two sides differ, so that slope is rough.", "The integral of the spin density's size, which is 0.84 μB per atom, changes by −0.89% when squeezed and by +0.90% when stretched, so d ln m/d ln V is 0.45.", "A slope of under 1 eV in the volume is within the method's error, so even its sign is unsure.", "The remaining notes are on the crystal's structure and ground state.", "The crystal lies 13 meV per atom above another structure of this formula, one built by analogy with a form of AuCrS₂, in space group R-3m.", "Without a U, the gap in r²SCAN of a compound with moments on an open d shell can be several times too narrow."]}, "run_times": {"this_property": ["r²SCAN relaxation in a fixed cell, 5 runs (8 atoms, 289 k-points, spin-polarised): from 5 s (1 step) to 10 s (4 steps) on 16 vCPUs (AMD EPYC), summing to 40 s.", "r²SCAN single point with band energies, 3 runs (8 atoms, 289 k-points, bands at 23 k-points, spin-polarised): 13 to 14 s each on 4 vCPUs (AMD EPYC), summing to 40 s.", "Together these used 13 vCPU-minutes."]}}